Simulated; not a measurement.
{"formula": "RbNiScF6", "space_group": "Imma", "property": "relaxed structure and formation energy", "method": {"name": "r²SCAN+U (U = 2.4 eV on Ni)", "program": "dft", "known_error": "On oxides and halides with a U in our tests, it missed measured formation enthalpies by 0.03 eV per atom and volumes by 1% on average. Its competing phases and elements may have used any of our builds. Put on one zero, their energies agreed within 0.13 meV per atom in nine of ten, but about one magnetic run in fifty ended in another state."}, "notes": ["A learned potential took the relaxation's first steps, and DFT finished it. No distortion of lower symmetry was looked for, except any that an order of spins or orbitals brings, so the crystal may be unstable against one.", "The hull is built from a list of measured and predicted phases of these elements, in the same method. Most of those were relaxed by a learned potential and then loosely by DFT, which in a few left the potential's cell as it was.", "The energies of the metals with a U, and of O₂, F₂ and Cl₂, each have a shift that is fitted to measured formation enthalpies.", "In our tests on fluorides of Cr and Co, the method favoured the metal's higher valence by about 0.2 eV per metal atom, which bears on the energy above the hull.", "A label such as F1 counts that element's sites, in the structure's order.", "The formation energy is relative to bcc Rb, Ni's fitted energy, hcp Sc (ferromagnetic in r²SCAN, unlike the real metal; the moments lower that metal by about 40 meV per Sc atom) and F₂'s fitted energy.", "Our list of phases has no other structure of this formula, so none was compared.", "In our tests on five chlorides and bromides, the gap in r²SCAN with a U was up to 1.5 eV too narrow. We have tested no fluoride, whose gap may be several eV too narrow.", "r²SCAN+U can choose the wrong magnetic order, or give one to a crystal that really has none."], "values": {"formation_energy_eV_per_atom": -3.356, "energy_above_hull_meV_per_atom": 30, "band_gap_eV": 4.9, "gap_is_direct": true, "least_direct_gap_eV": 4.9, "density_g_per_cm3": 3.44, "volume_Å3_per_atom": 16.26, "magnetic_order": "antiferromagnetic", "kind_of_order_is_decided_in_this_method": true, "net_moment_μB_per_formula_unit": 0.0, "dimensions_of_bonding": 3, "is_polar": false, "nearest_neighbours_Å": {"Ni–F": 1.96, "Sc–F": 2.0, "Rb–F": 2.81}, "neighbours": {"Rb": "12 F (1 at 2.81 and 11 at 3.23 to 3.66 Å) [2 more F at 3.94 Å]", "Ni": "6 F (2 at 1.96 and 4 at 2.02 Å) [NiF₆ octahedron, angles 86 to 94°]", "Sc": "6 F (4 at 2.00 and 2 at 2.04 Å) [ScF₆ octahedron, angles 86 to 94°]", "F1": "2 Ni at 1.96 Å (138° apart) and 1 Rb at 2.81 Å", "F2": "2 Sc at 2.04 Å (137° apart) and 3 Rb (1 at 3.65 and 2 at 3.66 Å)", "F3": "1 Sc at 2.00 Å, 1 Ni at 2.02 Å (Sc–F–Ni 136°) and 2 Rb at 3.23 and 3.40 Å"}, "shortest_distances_of_other_pairs_Å": {"Ni–Ni": 3.66, "Ni–Sc": 3.73, "Sc–Sc": 3.79, "Rb–Ni": 3.96}, "lowest_mixture_of_other_formulas": [{"formula": "RbSc2F7", "space_group": "Cmmm", "share_of_atoms": 0.556, "formation_energy_eV_per_atom": -4.078, "structure_is_by_analogy": true}, {"formula": "RbNiF3", "space_group": "P6_3/mmc", "share_of_atoms": 0.278, "formation_energy_eV_per_atom": -2.647, "structure_is_from": "the Materials Project"}, {"formula": "NiF2", "space_group": "P4_2/mnm", "share_of_atoms": 0.167, "formation_energy_eV_per_atom": -2.309, "structure_is_from": "the Materials Project"}], "energy_above_that_mixture_meV_per_atom": 30}, "structure": {"cell": {"a": 7.31, "b": 7.589, "c": 10.552}, "sites": [["Rb", "4e", 0, 0.25, 0.5833], ["Ni", "4c", 0.25, 0.25, 0.25], ["Sc", "4a", 0, 0, 0], ["F", "4e", 0, 0.25, 0.317], ["F", "4e", 0, 0.25, 0.9293], ["F", "16j", 0.2004, 0.0593, 0.1212]], "relaxed_in": "r²SCAN+U (U = 2.4 eV on Ni)", "before_relaxation": {"source": "a calculated one from the Alexandria database", "space_group": "Imma", "cell": {"a": 7.394, "b": 7.665, "c": 10.639}, "sites": [["Rb", "4e", 0, 0.25, 0.5901], ["Ni", "4c", 0.25, 0.25, 0.25], ["Sc", "4a", 0, 0, 0], ["F", "4e", 0, 0.25, 0.3184], ["F", "4e", 0, 0.25, 0.929], ["F", "16j", 0.1994, 0.0579, 0.1218]]}}, "notes_on_the_results": {"notes": ["Through its 6 F, Ni shares corners with 2 Ni (Ni–F–Ni 138°) and 4 Sc. Through its 6 F, Sc shares corners with 4 Ni and 2 Sc (Sc–F–Sc 137°). That count leaves out Rb.", "Occupations of the d shells' natural orbitals, out of 1 for each spin, with U = 2.4 eV on Ni: Ni, majority 1.00 × 5 and minority 1.00 × 3, 0.11, 0.09.", "The band gap is direct, at Γ. The conduction bands are as low at the zone-boundary point k = (0.5, 0, 0.5), to within 0.01 eV. Here k is in the reciprocal axes of the conventional cell."]}, "run_times": {"relaxation_and_ground_state": ["The learned potential PET-OMat, first guess at the structure, which DFT may not use (18 atoms): 12 s on 4 vCPUs (AMD EPYC).", "r²SCAN+U single point, 7 runs: from 11 s (18 atoms, 3×3×3 k-mesh, spin-polarised, light settings) to 48 s (36 atoms, 16 k-points, spin-polarised, light settings) on 4 vCPUs (Intel Xeon), summing to 2.7 min.", "r²SCAN+U single point, 5 runs (spin-polarised): from 6 s to 30 s (both of those: 36 atoms, 16 k-points, light settings) on 16 vCPUs, summing to 69 s.", "r²SCAN+U relaxation (18 atoms, 45 k-points, spin-polarised, 5 steps): 6 s on 16 vCPUs (AMD EPYC).", "r²SCAN+U single point with band energies, 2 runs (18 atoms, 5×5×5 k-mesh, spin-polarised): 10 s (bands at 26 k-points) and 14 s (bands at 79 k-points) on 16 vCPUs (AMD EPYC).", "Together these used 38 vCPU-minutes."]}}